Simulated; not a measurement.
{"reaction": "InMe(NH2)2 → InMe(NH2) + NH2", "what": "Loss of NH2 from diamido(methyl)indium as a radical, in the gas", "ligands": {"Me": "methyl", "NH2": "amido"}, "about": "Each species is calculated as one uncharged molecule in vacuum, in its lowest form found, whatever its form in a real solid, liquid or vapour. Molecules are chosen to fill series, and some have never been made.", "series": ["Loss of NH2 from MMe(NH2)2 as a radical, in the gas", "Loss of X from InMeX2 as a radical, in the gas", "Loss of NH2 from In(NH2)2Z as a radical, in the gas", "Loss of NH2 from In(NH2)ₙMe₃₋ₙ as a radical, in the gas"], "method": {"program": "The DFT code, in Gaussian basis sets, with all electrons and scalar relativity (X2C).", "structures": "Shapes, conformers and spins were searched with the learned potential OrbMol-v2. The lowest few of each spin were then relaxed in PBE0-D3(BJ), which also gave the harmonic vibrations. That used x2c-TZVPPall on C and H, and the energies' basis on other atoms.", "energies": "Single points on those structures, each with a search for lower electronic states, in x2c-TZVPPall (quadruple zeta from K on) with added diffuse functions, and with no counterpoise correction. Open shells are unrestricted, and so is a singlet where that lowers it. Each species has the spin that is lowest in ωB97M-V, which is the main method. ωB97M(2) is a double hybrid.", "CCSD(T)": "On restricted Hartree–Fock orbitals, in x2c-TZVPPall, plus MP2's change on going to x2c-QZVPPall with added diffuse functions. Hf to Hg instead have cc-pwCVTZ-PP and cc-pwCVQZ-PP, with core potentials. The valence is correlated, with any shells just under it, and the rest is frozen. It isn't extrapolated to a complete basis.", "thermal_terms": "An ideal gas at 1 bar, of rigid rotors with PBE0-D3(BJ)'s unscaled harmonic vibrations. The entropy of modes under about 100 cm⁻¹ is damped by Grimme's formula. Only one conformer counts, so entropies and free energies of floppy molecules are rough. All the methods share these terms, and the spin–orbit shift.", "charges_and_bond_orders": "Intrinsic charges and spin populations come from the DFT code's own form of intrinsic atomic orbitals, and bond orders are Wiberg–Mayer indices in similar orbitals.", "spin_orbit_coupling": "Its shift is that of self-consistent two-component PBE0, in a triple-zeta basis with spin–orbit core potentials on heavy atoms. A light degenerate radical has its first-order lowering instead, and a free F, Cl or Br atom has its hydride's shift plus that lowering (an atom's from the DFT code's built-in PBE atom)."}, "check_against_measurements": "This reaction counts as unchecked, as the check had too few cases like it. On 36 measured main-group bond enthalpies (nearly all to H, halogens or alkyls, and none of them to Ga or In), ωB97M-V is off by a mean of 10 kJ/mol (3.1%), and passes the marks that were set beforehand.", "check_of_the_search": "Of 139 random reactions that were searched again, with 2.5 times the effort and other random starts, 0 of 263 species and 2 of 32 saddles came out over 4 kJ/mol lower. The largest fall in a barrier was 41 kJ/mol (13%). The reaction enthalpies moved by a mean of 0.1 kJ/mol (0.04%). That leaves out 1 whose repeat hadn't ended.", "products_less_reactants": {"enthalpy_at_298_K_kJ_per_mol": {"ωB97M-V": 312.5, "PBE0-D3(BJ)": 297.0, "r²SCAN-D4": 285.4, "ωB97M(2)": 315.0, "CCSD(T)": 309.9}, "agreement": "The 5 values agree on its sign. They span 30 kJ/mol, or 9% of ωB97M-V's.", "its_parts_kJ_per_mol": {"ωB97M-V electronic energy": 327.0, "spin–orbit shift": -0.1, "PBE0-D3(BJ) zero-point energy": -18.5, "heating to 298 K": 4.1}, "PBE0-D3(BJ)_entropy_at_298_K_J_per_mol_K": 166, "ωB97M-V_Gibbs_energy_at_1_bar_kJ_per_mol": {"298 K": 263, "500 K": 229, "700 K": 196}, "D3(BJ)_dispersion's_part_of_PBE0's_value_kJ_per_mol": 3.8}, "the_broken_bond_in_PBE0-D3(BJ)": {"ligand": "NH2", "distances_Å": {"In–N": 2.027}, "bond_order": 0.92, "relaxed_force_constant_N_per_m": 232, "ligand's_intrinsic_charge_e": -0.39, "ligand's_Bader_charge_e": -0.56, "electronic_energy_to_part_the_unrelaxed_fragments_kJ_per_mol": 317, "their_relaxation_afterwards_kJ_per_mol": {"the rest": -4, "the ligand": -3}}, "ceilings_on_the_rate": {"method": "A rough ceiling, as no path was searched: the equilibrium constant, times the rate at which the two products would rejoin if every collision of hard spheres 5 Å across did so, and at most kT/h. A barrier to rejoining, a change of spin or the need to line up makes the real rate lower, perhaps by powers of ten. It's the forward rate alone, in the high-pressure limit, so a small molecule at a reactor's pressure can be far slower, and a surface far faster. The rates aren't checked against measurements, and an error of 10 kJ/mol changes one 8-fold at 300 °C. The methods share their entropies, whose error can be tenfold too, and isn't in the spread.", "200 °C": {"log10_of_the_rate_per_s": {"ωB97M-V": -15.8, "PBE0-D3(BJ)": -14.1, "r²SCAN-D4": -12.8, "ωB97M(2)": -16.1, "CCSD(T)": -15.5}, "spread_across_methods_in_powers_of_ten": 3.3, "in_ωB97M-V": {"set_by": "the products' parting", "ΔH_kJ_per_mol": 312, "log10_of_the_prefactor_of_exp(−ΔH/RT)_per_s": 18.6}}, "300 °C": {"log10_of_the_rate_per_s": {"ωB97M-V": -9.8, "PBE0-D3(BJ)": -8.4, "r²SCAN-D4": -7.4, "ωB97M(2)": -10.1, "CCSD(T)": -9.6}, "spread_across_methods_in_powers_of_ten": 2.7, "in_ωB97M-V": {"set_by": "the products' parting", "ΔH_kJ_per_mol": 311, "log10_of_the_prefactor_of_exp(−ΔH/RT)_per_s": 18.5}}, "400 °C": {"log10_of_the_rate_per_s": {"ωB97M-V": -5.6, "PBE0-D3(BJ)": -4.4, "r²SCAN-D4": -3.5, "ωB97M(2)": -5.8, "CCSD(T)": -5.4}, "spread_across_methods_in_powers_of_ten": 2.3, "in_ωB97M-V": {"set_by": "the products' parting", "ΔH_kJ_per_mol": 310, "log10_of_the_prefactor_of_exp(−ΔH/RT)_per_s": 18.4}}}, "species": [{"species": "InMe(NH2)2", "name": "diamido(methyl)indium", "formula": "CH7InN2", "spin": "singlet", "starts_relaxed": {"by the learned potential": 32, "by DFT, until clearly higher": 1}, "in_PBE0-D3(BJ)": {"bonds_to_the_centre": [{"ligand": "Me", "count": 1, "distances_Å": {"In–C": 2.139}, "bond_order": 0.87, "relaxed_force_constant_N_per_m": 200, "ligand's_intrinsic_charge_e": -0.3}, {"ligand": "NH2", "count": 2, "distances_Å": {"In–N": 2.027}, "bond_order": 0.92, "relaxed_force_constant_N_per_m": 232, "ligand's_intrinsic_charge_e": -0.39}], "angles_degrees": {"C–In–N": [124], "N–In–N": [112]}, "centre's_charge_e": {"intrinsic": 1.08, "Bader": 1.47}, "dipole_moment_D": 1.64, "highest_filled_level_eV": -6.55, "orbital_gap_eV": 5.74, "zero_point_energy_kJ_per_mol": 223.4, "entropy_at_298_K_J_per_mol_K": 373, "strongest_harmonic_infrared_bands_[cm⁻¹,km/mol]": [[299, 48], [340, 210], [595, 140], [754, 105], [3688, 22]], "atoms_Å": "In 0.000 0.000 0.000; C -1.362 0.261 1.629; H -0.810 0.318 2.568; H -1.922 1.186 1.501; H -2.058 -0.575 1.684; N 0.884 1.540 -0.978; H 1.008 2.423 -0.508; H 1.686 1.363 -1.564; N 0.314 -1.776 -0.925; H 1.122 -1.894 -1.515; H 0.136 -2.636 -0.431"}}, {"species": "InMe(NH2)", "name": "amido(methyl)indium", "formula": "CH5InN", "spin": "doublet", "⟨S²⟩_in_ωB97M-V": 0.755, "starts_relaxed": {"by the learned potential": 24, "by DFT, until clearly higher": 3}, "in_PBE0-D3(BJ)": {"bonds_to_the_centre": [{"ligand": "Me", "count": 1, "distances_Å": {"In–C": 2.198}, "bond_order": 0.88, "relaxed_force_constant_N_per_m": 145, "ligand's_intrinsic_charge_e": -0.28}, {"ligand": "NH2", "count": 1, "distances_Å": {"In–N": 2.05}, "bond_order": 0.99, "relaxed_force_constant_N_per_m": 195, "ligand's_intrinsic_charge_e": -0.39}], "angles_degrees": {"C–In–N": [115]}, "centre's_charge_e": {"intrinsic": 0.67, "Bader": 0.89}, "centre's_intrinsic_spin_population": 0.71, "dipole_moment_D": 0.83, "highest_filled_level_eV": -5.3, "orbital_gap_eV": 2.77, "zero_point_energy_kJ_per_mol": 154.5, "entropy_at_298_K_J_per_mol_K": 344, "strongest_harmonic_infrared_bands_[cm⁻¹,km/mol]": [[227, 46], [338, 86], [559, 78], [714, 39], [1535, 15]], "atoms_Å": "In 0.000 0.000 0.000; C -0.741 1.416 -1.509; H -1.733 1.773 -1.239; H -0.052 2.259 -1.560; H -0.770 0.896 -2.467; N 1.037 -1.603 -0.747; H 1.557 -2.207 -0.127; H 1.548 -1.503 -1.613"}}, {"species": "NH2", "name": "aminyl radical", "formula": "H2N", "smiles": "[NH2]", "spin": "doublet", "⟨S²⟩_in_ωB97M-V": 0.753}], "run_times": ["search over shapes, conformers and spins, with the learned potential OrbMol-v2, 3 runs (3 to 11 atoms): 13 to 67 s each on 4 vCPUs (AMD EPYC).", "PBE0-D3(BJ) relaxations and vibrations, in the DFT code, 3 runs (3 to 11 atoms): 11 to 225 s each on 4 vCPUs (AMD EPYC).", "single points in four functionals, with PBE0's charges and bond orders, in the DFT code, 3 runs (3 to 11 atoms): 13 to 57 s each on 4 vCPUs (AMD EPYC).", "PBE0 single points without and with spin–orbit coupling, in the DFT code, 3 runs (3 to 11 atoms): 6 to 24 s each on 4 vCPUs (AMD EPYC).", "CCSD(T) in a triple-zeta basis, and MP2 in a quadruple-zeta one, in the DFT code (11 atoms): 26 s on 16 vCPUs (AMD EPYC).", "CCSD(T) in a triple-zeta basis, and MP2 in a quadruple-zeta one, in the DFT code (8 atoms): 54 s on 8 vCPUs (AMD EPYC).", "CCSD(T) in a triple-zeta basis, and MP2 in a quadruple-zeta one, in the DFT code (3 atoms): 6 s on 4 vCPUs (AMD EPYC).", "PBE0-D3(BJ) single points of the two unrelaxed fragments, in the DFT code (8 atoms): 5 s on 4 vCPUs (AMD EPYC)."]}